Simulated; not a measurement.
{"formula": "Pt2Sn3", "space_group": "P6_3/mmc", "property": "phonon-limited electrical resistivity", "method": {"name": "Harmonic phonons and their coupling to the electrons by linear response in r²SCAN, without spin–orbit coupling, and then the Boltzmann equation, whose result our own script scales to the converged plasma energy", "program": "dft", "known_error": "In our tests it gave 0.35 to 1.6 times the measured resistivities of 37 compounds, and typically 0.85 times."}, "notes": ["The mesh of phonons stands for a supercell 13 Å wide. The electrons' smearing of 0.4 eV, with which the phonons were calculated, can hide a weak charge-density wave. For the sums over the Fermi surface, the phonons and their coupling were interpolated onto a much denser mesh.", "The resistivity that is given without an axis is the inverse of the conductivity's mean over directions, the mean free path is a mean too, and the plasma energy a root mean square.", "Spin–orbit coupling is left out, which may matter with Pt.", "In our tests on 20 superconductors, λ in r²SCAN was typically 1.5 times the value inferred from experiment."], "caution": "Some of these results are doubtful; see the notes after them.", "values": {"resistivity_300K_microohm_cm": 15, "resistivity_by_axis_300K_microohm_cm": {"a": 12, "c": 30}, "resistivity_rise_300K_percent_per_K": 0.34, "resistivity_77K_microohm_cm": 3.2, "resistivity_of_8nm_wire_along_best_of_three_axes_300K_microohm_cm": 26, "current_weighted_mean_free_path_300K_nm": 11, "drude_lifetime_300K_fs": 10, "electronic_thermal_conductivity_by_wiedemann_franz_300K_W_per_m_K": 49, "plasma_energy_eV": 5.7, "plasma_energy_by_axis_eV": {"a": 6.3, "c": 4.1}, "root_mean_square_fermi_speed_1e6_m_per_s": 0.94, "states_of_both_spins_at_fermi_level_per_eV_per_atom": 0.3, "electron_phonon_coupling_lambda": 0.42, "transport_electron_phonon_coupling": 0.41, "phonon_energy_below_which_half_of_the_transport_coupling_lies_meV": 8.7, "phonon_energy_below_which_half_of_the_resistivity_at_77K_lies_meV": 7.9}, "structure": {"cell": {"a": 4.37, "c": 13.058}, "sites": [["Pt", "4f", "1/3", "2/3", 0.1429], ["Sn", "2b", 0, 0, 0.25], ["Sn", "4f", "1/3", "2/3", 0.5711]], "relaxed_in": "r²SCAN", "starting_structure": "a measured one from the Crystallography Open Database"}, "ground_state": {"method": "r²SCAN", "program": "dft", "energy_above_hull_meV_per_atom": 0, "magnetic_order": "none"}, "notes_on_the_results": {"notes": ["In μΩ cm, the resistivity is 1207 times the transport coupling, λ_tr, over the square of the plasma energy in eV, times 0.98 for how fully 300 K excites the phonons, and times 0.99 for the rest: the current favours the states that scatter least, and the bands change within kT of the Fermi level. The rise with temperature and the value at 77 K are by Ziman's formula, which at 77 K lay 10 to 80% above the full Boltzmann equation in our tests.", "The wire is a square one along a, the best of three directions at right angles, whose walls scatter every electron diffusely. Wires in other directions may differ: in our two tests on cubic metals, they gave up to 7% more in NiAl, and about twice as much in ReO₃.", "The mean free path isn't scaled to the converged plasma energy, and its convergence with the mesh for the Fermi surface wasn't checked. With an eighth of the points on the mesh for the Fermi surface, the resistivity comes out within 1%, and the wire's differs by under 1%. The full mesh's density of states is within 3% of the converged one. The phonons' own mesh wasn't refined. The phonons were calculated directly at none of the wavevectors that would double the primitive cell, so an instability there could be missed."]}, "run_times": {"this_property": ["r²SCAN single point, 2 runs (10 atoms): 8 s (54 k-points) and 17 s (484 k-points) on 4 vCPUs (AMD EPYC).", "r²SCAN relaxation (10 atoms, 243 k-points, 4 steps): 11 s on 16 vCPUs (AMD EPYC).", "r²SCAN DFPT electron–phonon coupling with its ground state, Boltzmann resistivity and Eliashberg equations (10 atoms, 243 k-points, 9-point q-mesh, 4,608-point fine k- and q-mesh): 13 min on 60 vCPUs (AMD EPYC).", "Together these used 13 vCPU-hours."]}}